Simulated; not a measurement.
{"formula": "YCo3Zn2", "space_group": "P6/mmm", "property": "magnetic ground state among collinear orders", "method": {"name": "r²SCAN", "program": "dft", "known_error": "On metals of V to Ni other than oxides and halides in our tests, it told rightly whether a magnet has a net moment or is an antiferromagnet in 82 of 96, made strong magnets' net moments 14% too large on average, and gave moments to 13 of 22 that have no magnetic order. Its competing phases and elements may have used any of our builds. Put on one zero, their energies agreed within 0.13 meV per atom in nine of ten, but about one magnetic run in fifty ended in another state."}, "notes": ["The moments are spins alone, and a site's is that within a sphere whose radius is about 0.4 of its atom's shortest bond.", "Moments that are too large can reverse the polarisation's sign, as they do in iron.", "r²SCAN puts the magnetic metals Cr, Fe and Co too low in energy beside many of their compounds, so one that has been made can seem unstable, most of all where that element is among its competing phases.", "In our tests r²SCAN made most magnetic metals' net moments too large, a few by over half. A weak moment can be several times too large, and even a large one may not be real."], "caution": "Some of these results are doubtful; see the notes after them.", "structure": {"cell": {"a": 5.001, "c": 4.074}, "sites": [["Y", "1a", 0, 0, 0], ["Co", "3g", 0.5, 0, 0.5], ["Zn", "2c", "1/3", "2/3", 0]], "relaxed_in": "r²SCAN", "starting_structure": "a guess, made by putting other elements into a known structure and scaling its cell"}, "values": {"magnetic_order": "ferromagnetic", "kind_of_order_is_decided_in_this_method": true, "net_moment_μB_per_formula_unit": 4.12, "magnetisation_T": 0.54, "site_moments_μB": {"Y": -0.17, "Co": 1.68, "Zn": -0.03}, "spin_polarisation_at_fermi_level_percent": -3, "list_of_orders": [{"order": "parallel spins", "energy_meV_per_magnetic_atom": 0}, {"order": "spins opposed in none of the Co–Co pairs at 2.50 Å and half at 4.07 Å", "energy_meV_per_magnetic_atom": 23}, {"order": "spins opposed in none of the Co–Co pairs at 2.50 Å and all at 4.07 Å", "energy_meV_per_magnetic_atom": 41}, {"order": "spins opposed in 1/3 of the Co–Co pairs at 2.50 Å and all at 4.07 Å", "energy_meV_per_magnetic_atom": 123}]}, "ground_state": {"method": "r²SCAN", "program": "dft", "energy_above_hull_meV_per_atom": 56}, "notes_on_the_results": {"notes": ["By their coarse meshes of k-points, the list's energies can be several meV off.", "The polarisation is averaged over about 0.1 eV, and is negative since it favours the minority spin.", "This is the lowest state found from ten collinear starts. The list's distances and energies, per Co, are from rougher runs with fewer k-points, on the structure relaxed from parallel spins. With the two compared states relaxed and with the full k-points, the best other state of short period (spins opposed in none of the pairs at 2.50 Å and all at 4.07 Å) lies 38 meV per Co higher. An order that turns over less often, as with two layers up and two down, or unevenly, as with one spin in four, lies closer to parallel spins, at +23 meV per Co with the full k-points, but isn't counted as the best other state. The list leaves out further states, from +125 up."]}}